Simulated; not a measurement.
{"formula": "Sr2PbO4", "space_group": "Pbam", "property": "phonon spectrum", "method": {"name": "harmonic phonons by finite displacements in r²SCAN", "program": "The DFT code for the forces and phonopy 4.13 for the interpolation, with our own scripts for the force constants and sums", "known_error": "In our tests of r²SCAN on insulators without moments, the highest optical frequency at Γ, without any longitudinal shift, was typically 1.3% from the measured one (91 crystals) and the entropy at 298 K 1.2% (62), with nine in ten within about 6 and 4%, but one soft polar mode was 30% too low."}, "notes": ["The force constants are from frozen waves at 8 distinct wavevectors, on a superlattice that is at least 7 Å across.", "The LO–TO splitting is from Born charges and ε∞ found by perturbation theory with r²SCAN.", "The optical frequencies at Γ are without the shift of the longitudinal modes.", "On a superlattice under 10 Å across the displacements may be off by 5% or more, since it has few of the long waves on which they rest.", "The sums over the modes are given whether or not the crystal survives to each temperature, and leave out anharmonicity and thermal expansion.", "An instability between the calculated wavevectors could be missed, as could a weak one to a uniform strain.", "The Debye temperature is that of a Debye spectrum with the same mean frequency, and can lie far from the usual one, which rests on the sound waves.", "The dispersion's lines are in the reciprocal axes of the conventional cell, and run from Γ up to the wave that doubles the primitive cell. A point with * is interpolated, which is least sure for the lowest branches, and can make a real mode imaginary. At ζ = 0 the longitudinal modes have their shift for that direction. On a superlattice under 10 Å across, a low mode with * can be off by half or more, as one was in our test of HfVGe.", "Wavevectors q are in the reciprocal axes of the conventional cell.", "The vibrations are calculated without spin–orbit coupling, which can shift them with such heavy atoms.", "The remaining notes are on the crystal's structure and ground state.", "The gap in r²SCAN is typically 20 to 30% too narrow, by our tests."], "caution": "The crystal's structure or ground state is in some doubt; see the notes after the results.", "structure": {"cell": {"a": 6.168, "b": 10.132, "c": 3.512}, "sites": [["Sr", "4g", 0.0742, 0.3191, 0], ["Pb", "2b", 0, 0, 0.5], ["O", "4g", 0.2247, 0.0508, 0], ["O", "4h", 0.1329, 0.8072, 0.5]], "relaxed_in": "r²SCAN", "starting_structure": "a measured one from the Crystallography Open Database"}, "values": {"has_imaginary_modes": false, "highest_frequency_cm-1": 557, "optical_frequencies_at_gamma_cm-1": [69, 83, 85, 96, 98, 99, 119, 119, 121, 151, 151, 153, 161, 210, 216, 228, 239, 241, 243, 254, 258, 283, 305, 314, 332, 335, 336, 343, 347, 348, 387, 388, 408, 414, 460, 492, 512, 530, 533], "highest_longitudinal_frequency_at_gamma_cm-1": 557, "frequencies_at_zone_boundary_cm-1": {"q = (0, 1/2, 0)": [44, 44, 46, 46, 72, 72, 94, 94, 120, 120, 120, 120, 135, 135, 171, 171, 220, 220, 235, 235, 239, 239, 257, 257, 304, 304, 324, 324, 335, 335, 348, 348, 384, 384, 410, 410, 437, 437, 516, 516, 550, 550], "q = (1/2, 0, 0)": [56, 56, 65, 65, 87, 87, 104, 104, 106, 106, 113, 113, 131, 131, 180, 180, 199, 199, 232, 232, 244, 244, 251, 251, 297, 297, 335, 335, 350, 350, 354, 354, 357, 357, 409, 409, 487, 487, 516, 516, 523, 523], "q = (1/2, 1/2, 0)": [56, 56, 73, 73, 89, 89, 99, 99, 104, 104, 106, 106, 137, 137, 186, 186, 191, 191, 230, 230, 245, 245, 250, 250, 299, 299, 335, 335, 350, 350, 354, 354, 358, 358, 419, 419, 467, 467, 520, 520, 528, 528], "q = (0, 0, 1/2)": [75, 80, 83, 109, 110, 110, 115, 130, 137, 138, 164, 164, 168, 175, 182, 189, 195, 217, 226, 237, 254, 256, 271, 276, 297, 318, 327, 331, 342, 347, 363, 367, 372, 391, 423, 429, 439, 450, 467, 487, 490, 490], "q = (1/2, 1/2, 1/2)": [79, 79, 93, 93, 121, 121, 126, 126, 131, 131, 161, 161, 182, 182, 190, 190, 191, 191, 246, 246, 255, 255, 282, 282, 324, 324, 342, 342, 352, 352, 355, 355, 370, 370, 416, 416, 440, 440, 478, 478, 488, 488], "q = (1/2, 0, 1/2)": [80, 80, 94, 94, 121, 121, 127, 127, 132, 132, 156, 156, 177, 177, 193, 193, 196, 196, 245, 245, 255, 255, 276, 276, 326, 326, 336, 336, 340, 340, 370, 370, 380, 380, 412, 412, 441, 441, 473, 473, 492, 492], "q = (0, 1/2, 1/2)": [81, 81, 88, 88, 120, 120, 121, 121, 131, 131, 167, 167, 172, 172, 185, 185, 202, 202, 232, 232, 263, 263, 264, 264, 328, 328, 329, 329, 335, 335, 357, 357, 381, 381, 426, 426, 446, 446, 474, 474, 494, 494]}, "dispersion_cm-1": {"(ζ, 0, 0)": {"ζ = 0": [0, 0, 0, 69, 83, 85, 96, 98, 99, 119, 121, 121, 151, 151, 153, 172, 210, 216, 229, 239, 241, 243, 254, 258, 283, 309, 332, 335, 336, 343, 347, 348, 368, 387, 408, 414, 460, 492, 505, 512, 530, 538], "ζ = 1/4*": [32, 37, 67, 67, 82, 84, 91, 92, 99, 115, 116, 128, 139, 150, 151, 186, 199, 213, 229, 237, 240, 243, 252, 256, 288, 305, 335, 336, 337, 347, 349, 349, 364, 382, 395, 420, 468, 500, 502, 514, 527, 533], "ζ = 1/2": [56, 56, 65, 65, 87, 87, 104, 104, 106, 106, 113, 113, 131, 131, 180, 180, 199, 199, 232, 232, 244, 244, 251, 251, 297, 297, 335, 335, 350, 350, 354, 354, 357, 357, 409, 409, 487, 487, 516, 516, 523, 523]}, "(0, ζ, 0)": {"ζ = 0": [0, 0, 0, 69, 85, 85, 96, 98, 99, 119, 119, 121, 151, 151, 161, 166, 210, 228, 229, 239, 241, 243, 254, 258, 304, 305, 314, 332, 335, 336, 347, 348, 387, 388, 401, 408, 418, 460, 512, 530, 533, 557], "ζ = 1/4*": [23, 23, 37, 61, 69, 89, 97, 97, 109, 115, 119, 121, 140, 149, 164, 171, 214, 226, 231, 239, 240, 240, 255, 258, 304, 305, 317, 330, 335, 336, 347, 348, 384, 387, 407, 408, 422, 454, 513, 522, 541, 555], "ζ = 1/2": [44, 44, 46, 46, 72, 72, 94, 94, 120, 120, 120, 120, 135, 135, 171, 171, 220, 220, 235, 235, 239, 239, 257, 257, 304, 304, 324, 324, 335, 335, 348, 348, 384, 384, 410, 410, 437, 437, 516, 516, 550, 550]}, "(0, 0, ζ)": {"ζ = 0": [0, 0, 0, 69, 83, 85, 96, 99, 102, 119, 119, 121, 151, 151, 153, 161, 210, 216, 229, 239, 241, 243, 258, 283, 305, 314, 332, 335, 336, 339, 343, 347, 387, 388, 408, 414, 460, 484, 492, 512, 530, 533], "ζ = 1/4*": [56, 61, 88, 89, 93, 99, 107, 117, 142, 144, 146, 148, 150, 157, 166, 173, 197, 202, 240, 249, 253, 256, 258, 270, 291, 326, 330, 335, 340, 344, 357, 362, 384, 385, 400, 431, 438, 466, 491, 493, 509, 510], "ζ = 1/2": [75, 80, 83, 109, 110, 110, 115, 130, 137, 138, 164, 164, 168, 175, 182, 189, 195, 217, 226, 237, 254, 256, 271, 276, 297, 318, 327, 331, 342, 347, 363, 367, 372, 391, 423, 429, 439, 450, 467, 487, 490, 490]}}, "density_of_states": {"bin_width_cm-1": 40, "percent_of_modes": [0, 6, 13, 11, 10, 5, 11, 4, 15, 6, 5, 5, 7, 2]}, "mean_frequency_cm-1": 263, "mean_frequency_by_element_cm-1": {"Sr": 150, "Pb": 129, "O": 352}, "debye_temperature_of_the_mean_frequency_K": 504, "widest_gap_cm-1": 0, "zero_point_energy_meV_per_atom": 48.8, "vibrational_free_energy_meV_per_atom": {"50 K": 49, "100 K": 46, "200 K": 34, "298 K": 12, "600 K": -94, "1000 K": -292}, "vibrational_entropy_J_per_K_mol_atoms": {"50 K": 2.0, "100 K": 7.1, "200 K": 17.1, "298 K": 25.1, "600 K": 41.1, "1000 K": 53.5}, "isochoric_heat_capacity_J_per_K_mol_atoms": {"50 K": 4.4, "100 K": 10.6, "200 K": 18.3, "298 K": 21.4, "600 K": 23.9, "1000 K": 24.6}, "isochoric_specific_heat_at_298_K_J_per_g_K": 0.335, "mean_on_site_force_constant_N_per_m": {"Sr": 134, "Pb": 299, "O": 126}, "rms_displacement_along_one_axis_at_298_K_Å": {"Sr": 0.08, "Pb": 0.068, "O": 0.086}, "rms_displacement_along_one_axis_at_0_K_Å": {"Sr": 0.039, "Pb": 0.029, "O": 0.058}, "rms_displacement_by_axis_at_298_K_Å": {"Sr": {"a": 0.074, "b": 0.089, "c": 0.074}, "Pb": {"a": 0.074, "b": 0.065, "c": 0.066}, "O": {"a": 0.084, "b": 0.087, "c": 0.086}}}, "ground_state": {"method": "r²SCAN", "program": "dft", "energy_above_hull_meV_per_atom": 0, "magnetic_order": "none"}, "notes_on_the_results": {"notes": ["The zone's boundary is listed only where a wave doubles the cell. The softest mode there has 56% of its kinetic energy on Pb, 34% on Sr and 11% on O, and moves the atoms mostly along c. Pb moves furthest.", "The spectrum has no gap wider than 6 cm⁻¹.", "The remaining notes are on the crystal's structure and ground state.", "Learned potentials relaxed some other structures of this formula and put them higher, and DFT didn't calculate them, so one may still be lower."]}, "run_times": {"this_property": ["r²SCAN single point (14 atoms, 128 k-points): 27 s on 4 vCPUs (AMD EPYC).", "r²SCAN single point, 62 runs: from 10 s (14 atoms, 128 k-points) to 37 s (28 atoms, 64 k-points) on 16 vCPUs (AMD EPYC), summing to 20 min.", "r²SCAN DFPT permittivity and Born charges with their ground state (14 atoms, 72 k-points, further k-points of its own for the field's response): 85 s on 4 vCPUs (Intel Xeon Platinum 8259CL).", "phonopy, phonon spectrum and thermal properties from given force constants (14 atoms): 3 s on 4 vCPUs (AMD EPYC).", "phonopy, phonon density of states from given force constants (14 atoms): 2 s on 4 vCPUs (AMD EPYC).", "phonopy, phonon dispersion from given force constants (14 atoms): 2 s on 4 vCPUs (AMD EPYC).", "Together these used 5.4 vCPU-hours."]}}